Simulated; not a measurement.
{"formula": "ScIrSb", "space_group": "Pnma", "property": "Mössbauer parameters", "of": {"nucleus": "193Ir"}, "method": {"name": "r²SCAN", "program": "dft", "known_error": "These runs use's own PAW data, which differ from the ground state's."}, "notes": ["Spin–orbit coupling is left out, which can move the gradients at and beside Ir and Sb. In our tests it moved some heavy elements' by next to nothing, and Bi's in Bi₂Se₃ by over half."], "values": {"sites": {"Ir": {"isomer_shift_mm_per_s": 0.17, "quadrupole_splitting_mm_per_s": 1.58, "Vzz_1e21_V_per_m2": 10.2, "asymmetry": 0.11, "Vzz_axis": "at 57° to its shortest bond (to Sb)"}}}, "structure": {"cell": {"a": 6.832, "b": 4.365, "c": 7.805}, "sites": [["Sc", "4c", 0.0066, 0.25, 0.1891], ["Ir", "4c", 0.2843, 0.25, 0.915], ["Sb", "4c", 0.18, 0.25, 0.5942]], "relaxed_in": "r²SCAN", "starting_structure": "a calculated one from the Alexandria database"}, "ground_state": {"method": "r²SCAN", "program": "dft", "energy_above_hull_meV_per_atom": 87, "magnetic_order": "none"}, "notes_on_the_results": {"notes": ["The parameters are for atoms at rest. Velocities are for the γ ray of 73 keV. The splitting has the sign of eQVzz, for the ground level's tabulated quadrupole moment Q of +751 mb (Stone, IAEA, INDC(NDS)-0833, 2021).", "By Löwdin's projections in the DFT code, Ir's d orbitals hold 8.28 electrons, and dxy + dx²−y² − (dxz + dyz)/2 − dz² is −0.04, with z along the axis of Vzz. These counts move charge from anions to cations, so they compare only between sites with like neighbours, and to about 0.03 electron. A positive imbalance makes Vzz more positive, but uneven p orbitals, which aren't counted, often outweigh it.", "The isomer shift is against Ir metal, from the density at the nucleus by a straight line that is fitted to the measured shifts of 7 sites. So few sites make the known error itself unsure, and five of them are complex ions, which we calculated in salts of our own choice.", "The remaining notes are on the crystal's structure and ground state.", "The crystal lies 87 meV per atom above another structure of this formula, one from OQMD in space group F-43m."]}, "run_times": {"this_property": ["r²SCAN single point with electric field gradients (12 atoms, 792 k-points): 56 s on 4 vCPUs (Intel Xeon).", "r²SCAN single point with electric field gradients on a coarser k-mesh as a check (12 atoms, 400 k-points): 41 s on 4 vCPUs (Intel Xeon).", "r²SCAN single point (12 atoms, 400 k-points): 8 s on 16 vCPUs (AMD EPYC).", "Together these used 8.6 vCPU-minutes."]}}